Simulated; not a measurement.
{"formula": "Ti3Zn", "space_group": "Pm-3n", "property": "orbital make-up of the electronic states", "method": {"name": "r²SCAN, with Löwdin's projections of the states", "program": "our DFT code", "known_error": "In our tests on 61 crystals, our DFT code and VASP agreed within 0.05 eV on a centre and 1 point on a share nine times in ten, but another choice of orbitals often changes a share by 10 to 60% of itself, and typically moves a centre by 0.1 eV, or by 0.3 for an early metal's d and 0.7 for a metal's p."}, "notes": ["Our DFT code projects the states on free atoms' orbitals, made orthogonal by Löwdin's method, and our own script averages over energy, so counts and shares are approximate.", "A shell's centre is the mean energy of the middle 80% of its filled states, over all its element's atoms, and its marks are the means around their 10% and 90% points. Its count includes its share of the bonds, so a formally empty shell has one too.", "In our tests against measurement (in arXiv:1505.05245 and arXiv:2007.11150), r²SCAN put the d states of Zn and Cd 1.6 to 3.2 eV too high.", "Energies are from the Fermi level, and states are counted down to −17 eV. A shell may have gaps between its marks, so its centre is a mean and needn't be a level. Weight in a distant band can pull a mark far out, and the centre too.", "Densities of states are of both spins, and are converged to about 5%, except beside narrow peaks and in dips. Those at the Fermi level are averaged over about 0.1 eV, so beside a steep edge they take in its tail.", "The rest of the states lies in shells that aren't named, such as most elements' outer s, or in no orbital, as between the atoms. Most metals' empty p shells aren't projected on, so their neighbours' counts and shares take in part of that weight."], "caution": "The crystal's structure or ground state is in some doubt; see the notes after the results.", "values": {"filled_shells": {"Ti 3d": {"electrons_per_atom": 3.1, "centre_eV": -1.14, "lower_mark_eV": -3.1, "upper_mark_eV": -0.2}, "Zn 3d": {"electrons_per_atom": 9.9, "centre_eV": -7.13, "lower_mark_eV": -7.2, "upper_mark_eV": -7.1}}, "states_at_the_fermi_level_per_eV_per_atom": 0.94, "mean_states_per_eV_per_atom_in_ranges_from_the_fermi_level": {"−1.5 to 0 eV": 1.28, "−0.3 to 0 eV": 1.13, "0 to 0.3 eV": 0.55, "0 to 1.5 eV": 1.06}, "shares_at_the_fermi_level_percent": {"Ti 3d": 88, "Zn 3d": 1, "the rest": 11}, "states_at_the_fermi_level_per_eV_per_atom_of_its_element": {"Ti 3d": 1.1, "Zn 3d": 0.023}}, "structure": {"cell": {"a": 5.036}, "sites": [["Ti", "6c", 0.25, 0, 0.5], ["Zn", "2a", 0, 0, 0]], "relaxed_in": "r²SCAN", "starting_structure": "a calculated one from the Open Quantum Materials Database"}, "ground_state": {"method": "r²SCAN", "program": "our DFT code", "energy_above_hull_meV_per_atom": 10, "magnetic_order": "antiferromagnetic", "kind_of_order_is_decided_in_this_method": false}, "notes_on_the_results": {"notes": ["Within 1.5 eV of the Fermi level the density of states, per eV and atom and averaged over about 0.1 eV, is highest (1.86) at +0.80 eV. It stays above half of that from +0.33 to +1.08 eV. Within 1.5 eV of the Fermi level it is lowest (0.37) at +1.35 eV.", "The remaining notes are on the crystal's structure and ground state.", "The magnetic order is undecided, since the lowest states are too close to rank with confidence. DFT often gives a metal weak moments that the real one lacks, so this one's may not be real."]}, "run_times": {"this_property": ["Our DFT code, r²SCAN single point with density of states (16 atoms, 175 k-points, 1,053-point k-mesh for the density of states, spin-polarised): 34 s on 16 vCPUs (AMD EPYC)."]}}